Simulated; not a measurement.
{"step": "BH2I* → BH2* + I*", "face": "Cu(111)", "about": "Part of a network of reactions for the thermal atomic layer deposition of Cu on itself. The slab was cut from the crystal at rev-vdW-DF2's lattice (a = 3.608 Å), and is 6.2 Å thick, with its lowest 50% of atoms held. In rev-vdW-DF2's tests of this slab with Cl, CO and an adatom, a finer k-mesh than the energies' moved an energy of adsorption by up to 0.02 eV (1.4%), a wider cell (where the site was the same) by 0.03 eV (2.2%), and more held layers by 0.04 eV (3.0%), where the percentages are of those energies' mean size.", "method": "Plane-wave PAW DFT in our DFT code. rev-vdW-DF2 made the structures and vibrations, from starts that learned potentials proposed, and r²SCAN+rVV10, optB88-vdW and RPBE are single points on those structures. optB88-vdW is close kin to rev-vdW-DF2, so their agreement shows little, and RPBE has no dispersion, so it binds large fragments too weakly. A star marks what is adsorbed. Each fragment is alone in its cell on a clean face, where a film that grows is crowded and rough. Energies are electronic, with no zero-point energy unless they say so. The slab is Cu64, with its lowest 32 atoms held, in a cell of 0.90 nm² by 25 Å, with a dipole correction. Its k-mesh is 2×2 shifted for structures and 4×4 shifted for energies, which are extrapolated from a Gaussian smearing of 0.2 eV. Each energy had a search for lower electronic states. rev-vdW-DF2's also tested for a magnet, and the other methods have spin only where it found one. Wavenumbers are with the slab held still, so by the reduced mass the stretch of a bond to one of its atoms is too low, by up to about half where that atom is much the lighter. Reactants and products are each at their lowest found, and apart, from runs that aren't among those timed here. Free molecules and solids were relaxed in rev-vdW-DF2 too, in cells and meshes of their own, and each method has one cutoff for them and the slab. Atoms count as bonded within 1.22 times the sum of their covalent radii plus 0.1 Å, and hollows of different stacking aren't told apart.", "search": "The learned potential PET-MAD began 36 scans and 80 guesses with the bonds half made, and refined the lowest, which it also tried at 24 other places. Another learned potential climbed from 32 copies of the lowest tops. DFT tried 1 of the lowest paths, and a lower one may exist. Moves between sites and conformers are taken to be faster than the step. One calculator jumped between all these structures, which is the likely cause of any warning on its trajectory's energy.", "known_errors": ["Against 15 barriers of small molecules on Ru, Rh, Ir and NiAl, derived from measurements (three are those of functionals that match molecular beams, one of them RPBE), the mean absolute error was 0.41 eV (46% of the mean size) in rev-vdW-DF2, 0.50 (55%) in r²SCAN+rVV10, 0.35 (39%) in optB88-vdW and 0.16 (18%) in RPBE. On average rev-vdW-DF2 put the 7 from the gas 0.56 eV (77%) too low, the 5 splittings on the surface 0.29 eV (31%) too low and the 3 recombinations 0.28 eV (22%) too high. In rev-vdW-DF2, 29 differences between them of over 0.2 eV (0.87 on average) were 58% off, and 86% had the right sign. So rev-vdW-DF2 missed our pass mark (0.2 eV and 25%, with differences under 50% off and 85% right in sign). RPBE met it. Trends between faces are barely tested. No measured case had a halogen, a precursor or a large ligand, or was on Mo or a silicide.", "A random 162 steps were searched again on PET-MAD alone, about three times as hard and from another seed. In rev-vdW-DF2 its top was over 0.1 eV lower (about 14% of a typical barrier) in 24, and that much higher in 11. Only 10 of the lower ones were converged saddles that lead to the products, and those were at most 0.5 eV lower.", "As a test of the program alone, VASP made r²SCAN+rVV10 single points on the same structures for 1099 steps of smaller fragments without spin. Its barriers differed from our DFT code's by a mean 0.004 eV (0.6% of their mean size), and by at most 0.03."], "outcome": "On the lowest proposed path DFT found no saddle, and its start relaxed straight to the products. The top is no stationary point: DFT relaxed it with its reacting coordinates held where PET-MAD's path was highest, and with springs on any other bond within the adsorbate that was about to part.", "in_rev-vdW-DF2": {"apart": {"BH2*": "B to 3 Cu; H to 1 Cu", "I*": "I to 3 Cu"}, "along_the_path": {"top": {"eV_against_the_top_on_the_structures_mesh": 0.0, "parting_B1–I4_Å": 2.14, "bonded": "B to 3 Cu; H to 1 Cu; I to 1 Cu"}, "after": {"eV_against_the_top_on_the_structures_mesh": -0.21, "parting_B1–I4_Å": 3.17, "bonded": "B to 3 Cu; H to 1 Cu; I to 3 Cu"}}, "at_the_top": {"bonds_to_the_slab_Å": {"B1–Cu(s)": [2.11, 2.15, 2.29], "H2–Cu(s)": [1.84], "I4–Cu(s)": [2.69]}, "own_bonds_Å": {"B1–H2": 1.25, "B1–H3": 1.24, "B1–I4": 2.14}, "bader_charge_e": -0.31, "bader_charges_e": {"B1": 0.94, "H2": -0.51, "H3": -0.52, "I4": -0.23}, "work_function_eV": {"clean": 5.02, "with_it": 4.72}, "d_band_centre_of_the_bonded_atoms_when_clean_eV": -2.44, "largest_move_of_a_slab_atom_Å": 0.11, "wavenumbers_cm-1": "24i 38 81 269 301 537 587 839 905 1013 2144 2230", "structure_Å": "B1 0.00 0.00 1.62; H2 0.95 0.79 1.81; H3 -1.09 0.52 1.90; I4 0.39 -1.80 2.71; Cu(s) -0.06 -1.68 0.06; Cu(s) -1.39 0.51 0.05; Cu(s) 1.25 0.56 0.01"}}, "notes": ["BH2I* has no energy, as it relaxed to BH2* + I*.", "No barrier was sought between the gas and its adsorbed state."], "run_times": ["a search for a fragment's poses with the learned potential PET-MAD (68 atoms): 194 s on 16 vCPUs (AMD EPYC).", "a search for a step's saddles with the learned potential PET-MAD (68 atoms): 2,987 s on 16 vCPUs (Intel Xeon).", "rev-vdW-DF2 search for a saddle and its ends in our DFT code, with the learned potential PET-MAD choosing the steps, 2 runs (68 atoms): 216 to 831 s each on 16 vCPUs (AMD EPYC).", "rev-vdW-DF2 relaxation of a slab in our DFT code (64 atoms): 33 s on 16 vCPUs (AMD EPYC).", "rev-vdW-DF2 single point on a slab in our DFT code, with a search for lower electronic states, 3 runs (64 to 68 atoms): 22 to 398 s each on 16 vCPUs (AMD EPYC, Intel Xeon).", "r²SCAN+rVV10 single point on a slab in our DFT code, with a search for lower electronic states, 2 runs (64 to 68 atoms): 210 to 221 s each on 16 vCPUs (AMD EPYC).", "optB88-vdW single point on a slab in our DFT code, with a search for lower electronic states, 2 runs (64 to 68 atoms): 70 to 73 s each on 16 vCPUs (AMD EPYC, Intel Xeon).", "RPBE single point on a slab in our DFT code, with a search for lower electronic states, 2 runs (64 to 68 atoms): 50 to 154 s each on 16 vCPUs (AMD EPYC, Intel Xeon).", "searches for saddles and their ends with a learned potential, and not DFT (68 atoms): 34 s on one shared H100.", "rev-vdW-DF2 relaxation of a held top in our DFT code, with the learned potential PET-MAD choosing the steps (68 atoms): 331 s on 16 vCPUs (AMD EPYC).", "rev-vdW-DF2 force constants of an adsorbate by finite differences in our DFT code (68 atoms): 291 s on 16 vCPUs (AMD EPYC)."]}